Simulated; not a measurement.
{"formula": "Sc3InO", "space_group": "Cmcm", "property": "optical response and colour of a metal", "method": {"name": "r²SCAN", "program": "dft", "known_error": "In our tests on 21 metals, its reflectance near 633 nm missed the measured one by 4 percentage points in the median, but by 19 to 28 in copper, TiN and AuAl₂, and in an earlier test by 38 in VN."}, "notes": ["The spectrum is that of independent particles, without local fields or spin–orbit coupling. The free electrons' damping isn't calculated, but taken as 0.1 eV. The transitions between bands are smeared by 0.1 eV, and their lifetimes, which would smooth peaks and dips, are left out.", "A reflectance is a flat surface's at normal incidence, and the colour is that of its mirror reflection in daylight. They and ε are means over polarisations. The film is free-standing and has that mean ε, and the sunlight is AM1.5G. The sphere is far smaller than the wavelength, and a value for a range is a mean over photon energy.", "The lowest plasmon is taken as the first energy at which ε₁ rises through zero with an ε₂ under 2, or under 5 if that zero is sharp. The strongest peak of energy loss can lie far higher. Over 8 eV ε₁ often grazes zero, so the plasmon can be many eV wide, and another zero could have counted. Its energy hasn't been tested against measurement."], "values": {"unscreened_plasma_energy_of_free_electrons_eV": 3.25, "least_unscreened_plasma_energy_over_polarisations_eV": 1.54, "polarisation_of_plasmon_and_onset": "along a", "lowest_plasmon_eV": 13.58, "interband_onset_eV": null, "reflectance_percent": {"450 nm": 43, "550 nm": 46, "633 nm": 43, "650 nm": 43}, "permittivity_at_633_nm": {"ε1": 3.7, "ε2": 13}, "interband_ε2": {"0.5 eV": 30, "0.75 eV": 20, "1 eV": 19, "1.25 eV": 17, "1.5 eV": 16, "2 eV": 13, "3 eV": 9.1, "5 eV": 6.9}, "colour_CIELAB": {"L*": 73, "a*": -4, "b*": 3, "C*": 4}, "sunlight_absorbed_by_an_opaque_piece_percent": 50, "daylight_through_a_10_nm_film_percent": 32, "width_of_hyperbolic_range_eV": 0.0, "absorption_of_a_small_sphere_in_water_um2_per_um3": {"400 to 700 nm": 20, "700 to 1350 nm": 7.8}, "mean_interband_ε2_from_800_to_2500_nm": 19}, "structure": {"cell": {"a": 3.369, "b": 11.809, "c": 9.069}, "sites": [["Sc", "4c", 0, 0.0333, 0.25], ["Sc", "8f", 0, 0.3782, 0.0368], ["In", "4c", 0, 0.7474, 0.25], ["O", "4a", 0, 0, 0]], "relaxed_in": "r²SCAN", "starting_structure": "a calculated one from the Alexandria database"}, "ground_state": {"method": "r²SCAN", "program": "dft", "energy_above_hull_meV_per_atom": 48, "magnetic_order": "none"}, "notes_on_the_results": {"notes": ["The free electrons' plasma energy is 3.25 eV (4.8 along a, 1.5 along b and 2.5 along c). The plasmon is given for light polarised along a, where the crystal conducts best. That polarisation's ε₁ first rises through zero at 1.89 eV, but with an ε₂ of 8.8 that is too damped to count as a plasmon. The lowest zero that is sharp, or has little loss, is the plasmon at 13.58 eV.", "For light polarised along a, the ε₂ of the transitions between bands is already over 1 at 0.3 eV, the lowest energy that is looked at, so no onset is given. A clear window, in which it stays under 1 just above the plasmon, is looked for only where the plasmon lies under 5 eV.", "At 633 nm, depending on the polarisation, it reflects 38% along a, 48% along b and 43% along c, a contrast of 10 points.", "The absorption of a small sphere of it in water has no strong, clear peak between 0.5 and 5 eV, but rises to 53 μm² per μm³ by 5 eV. The sphere's plasmon needs ε₁ near −3.5 and a small ε₂.", "From 2.38 eV to 4.08 eV, ε₁ is negative for one polarisation and positive for another, and that is the widest of several such stretches. But to count as hyperbolic it has to be larger in size than ε₂ in both, and no such range is 0.05 eV wide. Within that stretch it comes nearest at 3.88 eV, where ε is 1.5 + 6.2i along a, −1.6 + 7.2i along b and 2.4 + 7.5i along c.", "The remaining notes are on the crystal's structure and ground state.", "The crystal lies 48 meV per atom above another structure of this formula, one from OQMD in space group Pm-3m."]}, "run_times": {"this_property": ["r²SCAN single point with independent-particle optics (10 atoms, 432 k-points, 84 empty bands): 40 min on 4 vCPUs (AMD EPYC)."]}}